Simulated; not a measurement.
{"formula": "Ba5As2", "space_group": "C2/c", "property": "magnetic moments under pressure", "method": {"name": "r²SCAN+rVV10, from cells of slightly less and more volume with the shape and atoms relaxed, at 0 K", "program": "dft", "known_error": "In our tests of r²SCAN on three strongly magnetic metals, the net moment's fall with pressure was within 12% of the measured one in two of them, but three times too small in YFe₂, and in 29 crystals whose d ln m/d ln V was 1 or more, another meta-GGA found no magnetic order in half, and typically differed by a factor of two in the rest."}, "caution": "Some of these results are doubtful; see the notes after them.", "structure": {"cell": {"a": 18.011, "b": 7.531, "c": 8.738, "beta": 97.59}, "sites": [["Ba", "4e", 0, 0.0876, 0.25], ["Ba", "8f", 0.0883, 0.3945, 0.9234], ["Ba", "8f", 0.2189, 0.0774, 0.33], ["As", "8f", 0.1061, 0.1941, 0.5893]], "relaxed_in": "r²SCAN+rVV10", "starting_structure": "a calculated one from the Alexandria database"}, "values": {"log_moment_slope_with_log_volume": 0.21, "hydrostatic_bulk_modulus_GPa": 19.2}, "ground_state": {"method": "r²SCAN+rVV10", "program": "dft", "energy_above_hull_meV_per_atom": 31, "magnetic_order": "ferromagnetic", "kind_of_order_is_decided_in_this_method": false}, "notes_on_the_results": {"notes": ["With 2% less and more volume (steps of 0.02 in ln V), and the shape and atoms relaxed, in the same magnetic order, the pressure changes by +0.41 and −0.36 GPa, which is a bulk modulus of 19.2 GPa. Each 1% of volume changes a by 0.50%, b by 0.38% and c by 0.10%, and the angles too.", "The integral of the spin density's size, which is 0.39 μB per atom, changes by −0.50% when squeezed and by +0.35% when stretched, so d ln m/d ln V is 0.21. The net moment changes by −0.004 and +0.002 μB per formula unit.", "Its elastic constants didn't settle whether the structure is mechanically stable, and these results are for it with its symmetry kept.", "The remaining notes are on the crystal's structure and ground state.", "DFT often gives a metal weak moments that the real one lacks, so this one's may not be real."]}, "run_times": {"this_property": ["r²SCAN+rVV10 relaxation in a fixed cell, 9 runs (14 atoms, 162 k-points, spin-polarised): from 50 s (1 step) to 3.4 min (4 steps) on 16 vCPUs, summing to 20 min."]}}